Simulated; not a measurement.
{"series": "Ions by the loss of SMe2 from Ti(SMe2)X4, in the gas", "what_changes": "the ligand X", "about": "These values are gathered from the members' own records, and the series may have further members that aren't given here. A pair of members is compared in the methods that have both. The methods disagree on it if two put it in opposite orders, each by more than any stated margin, and it's otherwise too close to tell if one is within that margin. Signs are counted likewise. A percentage is null where the mean size is within the margin. Agreement between methods doesn't show that they're right.", "quantities": [{"quantity": "the threshold at 0 K of dissociative ionisation, in eV", "methods_and_checks": ["A threshold is the least energy that an electron has to bring for the parts at rest, with no barrier or resonance calculated, and a negative one means that the step gives out energy. Single points in PySCF, in a triple-zeta basis with diffuse functions (quadruple zeta for CCSD(T)), on ωB97X-D3(BJ) structures, with a shared spin–orbit shift and, unless the value is vertical, zero-point energy. A member may never have been made. Each ion has the lowest form that any start reached. Other isomers weren't searched for, and may lie lower. The check that follows covers only the members that are marked as within it. On 16 measured thresholds of dissociative ionisation (of halomethanes, three hydrides and three carbonyls), ωB97M-V is off by a mean of 0.25 eV (2.1%), which passes the limit of 3% that was set beforehand, as do its trends."], "members": [{"member": "e⁻ + TiF4(SMe2) → TiF4⁺ + Me2S + 2 e⁻ (X = F)", "ωB97M-V": 14.9, "PBE0-D3(BJ)": 14.85, "r²SCAN-D4": 14.89, "B2GP-PLYP-D3(BJ)": 15.0}, {"member": "e⁻ + TiCl4(SMe2) → TiCl4⁺ + Me2S + 2 e⁻ (X = Cl)", "ωB97M-V": 11.81, "PBE0-D3(BJ)": 11.72, "r²SCAN-D4": 11.63, "B2GP-PLYP-D3(BJ)": 11.89}, {"member": "e⁻ + Ti(OMe)4(SMe2) → Ti(OMe)4⁺ + Me2S + 2 e⁻ (X = OMe, methoxo)", "ωB97M-V": 9.16, "PBE0-D3(BJ)": 9.0, "r²SCAN-D4": 8.89, "B2GP-PLYP-D3(BJ)": 9.21}], "agreement": {"margin": 0.05, "all methods": {"on_each_member's_sign": {"agree": 3, "disagree": 0}, "on_each_pair's_order": {"agree": 3, "disagree": 0}}, "PBE0-D3(BJ) against ωB97M-V": {"on_each_member's_sign": {"agree": 3, "disagree": 0}, "on_each_pair's_order": {"agree": 3, "disagree": 0}, "mean_difference": -0.1, "mean_absolute_difference_as_percent_of_the_mean_size": 0.8, "mean_absolute_difference_in_changes_between_members_as_percent_of_their_mean_size": 1.9}, "r²SCAN-D4 against ωB97M-V": {"on_each_member's_sign": {"agree": 3, "disagree": 0}, "on_each_pair's_order": {"agree": 3, "disagree": 0}, "mean_difference": -0.153, "mean_absolute_difference_as_percent_of_the_mean_size": 1.3, "mean_absolute_difference_in_changes_between_members_as_percent_of_their_mean_size": 4.5}, "B2GP-PLYP-D3(BJ) against ωB97M-V": {"on_each_member's_sign": {"agree": 3, "disagree": 0}, "on_each_pair's_order": {"agree": 3, "disagree": 0}, "mean_difference": 0.0767, "mean_absolute_difference_as_percent_of_the_mean_size": 0.6, "mean_absolute_difference_in_changes_between_members_as_percent_of_their_mean_size": 0.9}}}, {"quantity": "the threshold at 0 K of dissociative attachment, with the electron on what remains, in eV", "methods_and_checks": ["A threshold is the least energy that an electron has to bring for the parts at rest, with no barrier or resonance calculated, and a negative one means that the step gives out energy. Single points in PySCF, in a triple-zeta basis with diffuse functions (quadruple zeta for CCSD(T)), on ωB97X-D3(BJ) structures, with a shared spin–orbit shift and, unless the value is vertical, zero-point energy. A member may never have been made. Each ion has the lowest form that any start reached. Other isomers weren't searched for, and may lie lower. Thresholds of attachment aren't checked against measurements."], "members": [{"member": "e⁻ + TiF4(SMe2) → TiF4⁻ + Me2S (X = F)", "ωB97M-V": -1.24, "PBE0-D3(BJ)": -1.03, "r²SCAN-D4": -0.57, "B2GP-PLYP-D3(BJ)": -1.04}, {"member": "e⁻ + TiCl4(SMe2) → TiCl4⁻ + Me2S (X = Cl)", "note": "ωB97M-V lies 0.35 eV outside the other functionals' range for this value, so the main value is unsure. In smaller compounds of transition metals where it did so, CCSD(T) usually lay towards the others.", "ωB97M-V": -2.61, "PBE0-D3(BJ)": -2.26, "r²SCAN-D4": -1.93, "B2GP-PLYP-D3(BJ)": -2.04}, {"member": "e⁻ + Ti(OMe)4(SMe2) → Ti(OMe)4⁻ + Me2S (X = OMe, methoxo)", "ωB97M-V": -0.19, "PBE0-D3(BJ)": -0.01, "r²SCAN-D4": 0.29, "B2GP-PLYP-D3(BJ)": 0.23}], "agreement": {"margin": 0.05, "all methods": {"on_each_member's_sign": {"agree": 2, "disagree": 1}, "on_each_pair's_order": {"agree": 3, "disagree": 0}}, "PBE0-D3(BJ) against ωB97M-V": {"on_each_member's_sign": {"agree": 2, "disagree": 0, "too_close_to_tell": 1}, "on_each_pair's_order": {"agree": 3, "disagree": 0}, "mean_difference": 0.247, "mean_absolute_difference_as_percent_of_the_mean_size": 18.3, "mean_absolute_difference_in_changes_between_members_as_percent_of_their_mean_size": 7.0}, "r²SCAN-D4 against ωB97M-V": {"on_each_member's_sign": {"agree": 2, "disagree": 1}, "on_each_pair's_order": {"agree": 3, "disagree": 0}, "mean_difference": 0.61, "mean_absolute_difference_as_percent_of_the_mean_size": 45.3, "mean_absolute_difference_in_changes_between_members_as_percent_of_their_mean_size": 8.3}, "B2GP-PLYP-D3(BJ) against ωB97M-V": {"on_each_member's_sign": {"agree": 2, "disagree": 1}, "on_each_pair's_order": {"agree": 3, "disagree": 0}, "mean_difference": 0.397, "mean_absolute_difference_as_percent_of_the_mean_size": 29.5, "mean_absolute_difference_in_changes_between_members_as_percent_of_their_mean_size": 15.3}}}]}